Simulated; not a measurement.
{"material": "amorphous Sc₂O₃", "defect": "C in place of O", "method": "These results are calculated by density functional theory, in the hybrid HSE06 unless a key names another functional. The film is modelled by 6 periodic cells, with no surface, which were chosen from 11 for a low energy and a wide gap. First the learned potential PET-MAD-S 1.6 quenched them from the melt at about 300 K/ps, with springs to keep hot anions from pairing. r²SCAN then aged each by keeping whichever of over 100 local disturbances lowered it, and r²SCAN+rVV10 relaxed it to zero stress. Plain r²SCAN then relaxed its atoms once more. Each site is a random O atom of a cell. The film only relaxes about the defect, and isn't melted or annealed with it, so an impurity that was there during growth may be bonded otherwise. Our plane-wave PAW DFT code relaxed each charge at fixed volume and spin, first in r²SCAN (500 eV) from distorted starts and from the neighbouring charges' structures, and then in HSE06 (450 eV) from the best of those, at Γ. Spin–orbit coupling and zero-point motion are left out. Charged cells have Kumagai and Oba's correction, and vertical levels that of Gake et al., both in our own code, with the film's dielectric constants from perturbation theory in r²SCAN, at Γ in one to three of its cells.", "known_error": "In our tests, mostly on vacancies, H and main-group guests in oxides and nitrides, a site's thermodynamic level in HSE06 moved by 0.05 eV in VASP at the same structures (root mean square), by 0.2 in a cell four times as large, and by 0.2 with 60% more starts, which moved a mean of six sites by 0.1. Most hardly moved, and a few by 1 eV or more. Those starts moved HSE06's vertical levels by 0.4 eV, and formation energies in both HSE06 and r²SCAN by 0.2, apart from two sites in Si₃N₄. Where we compared them, HSE06's gaps of such cells lay from about 1.5 eV under measured ones (SiO₂ and AlN) to about 1 over (Nb₂O₅), so whether a level near an edge is in a real film's gap isn't settled.", "check_against_measurements": "In HSE06, eleven vertical levels in amorphous oxides were 0.9 eV from measured absorption, photoemission and detrapping energies (root mean square), which misses our bar of 0.6, though an absorption also has the attraction that these leave out. The error in a change was 1.2 eV, against 2.1 for predicting none. HSE06's thermodynamic levels in two silicate glasses failed against redox potentials in melts: under 80% of pairs were in order, and changes were worse than predicting none. A melt compensates each charge and these cells don't, and the errors follow the defect's charge, by about 1 eV for each unit.", "definitions": "A level is the Fermi level at which two relaxed charges are equal in energy, whatever barrier lies between them. A vertical level keeps the atoms of its first charge, and has no attraction between electron and hole. Each method's edges are its own highest filled and lowest empty levels of the same cell with nothing added. They can be tail states, and they and the film's own traps can lie on the miscoordinated atoms that a fast quench leaves. U is the level at which a charge gains an electron less that at which it loses one. It is given only at sites where every carrier is on or beside the defect, so its mean needn't be the difference of the mean levels. A carrier counts as spread if under about half of it lies in a sphere of 15 atoms' volume. So small a cell can't hold a shallow, hydrogen-like state. A state with no unpaired electron is spin-restricted. Each method has its own state of each charge, which is the lowest that it found, except that one with a spread carrier has to be 0.7 eV lower to count, and one with a carrier trapped elsewhere 0.5 eV. Charges that weren't tried can be lower, as the film itself can trap further carriers. A bond is any contact within 0.45 Å of the covalent radii's sum that no third atom bridges at over 80°. Formation energies have the Fermi level at the method's own valence edge, and exchange atoms with graphite and O₂ molecules. They leave out what the glass itself gained, where undoing the defect shows a gain. An atom's spin or share is that in its Voronoi cell.", "charges_tried": ["+2", "+1", "0", "−1", "−2"], "site": "6 of 6", "place_angstrom": [0.76, 10.02, 3.03], "bonds_of_the_O_that_was_there_in_r2scan": "Sc at 1.92, Sc at 2.09, Sc at 2.24, Sc at 2.27 Å", "the_host_cells_atoms_by_number_of_bonds_in_r2scan": {"O": {"3": 11, "4": 47, "5": 5}, "Sc": {"5": 11, "6": 26, "7": 5}}, "structure_before_relaxing_made_from_the_r2scan_host": {"lattice_angstrom": [[10.749, 0.004, 0.119], [0.006, 10.828, -0.389], [0.119, -0.389, 11.073]], "positions_angstrom": {"O1": [7.87, 3.09, 1.65], "O2": [8.05, 6.37, 4.39], "O3": [10.41, 5.9, 5.78], "O4": [9.61, 8.1, 2.52], "O5": [0.47, 0.42, 10.65], "O6": [5.82, 0.09, 9.94], "O7": [10.68, 8.54, 6.09], "O8": [8.49, 8.98, 4.66], "O9": [9.65, 0.44, 4.93], "O10": [7.33, 9.63, 2.13], "O11": [8.49, 6.71, 7.61], "O12": [3.04, 10.02, 10.82], "O13": [5.06, 10.69, 5.31], "O14": [1.41, 7.15, 3.74], "O15": [2.46, 1.36, 5.03], "O16": [10.0, 0.78, 2.23], "O17": [8.26, 1.19, 7.16], "O18": [8.86, 2.32, 9.85], "O19": [8.72, 3.81, 4.57], "O20": [8.19, 4.95, 10.36], "O21": [0.47, 8.38, 8.57], "O22": [3.87, 9.91, 2.3], "O23": [2.87, 8.77, 5.28], "O24": [8.31, 9.67, 8.05], "O25": [4.74, 6.94, 1.35], "O26": [3.66, 5.22, 3.93], "O27": [5.63, 8.47, 4.0], "O28": [10.45, 9.1, -0.01], "O29": [10.24, 5.45, 3.1], "O30": [7.9, 7.93, 10.43], "O31": [3.59, 4.81, 8.78], "O32": [10.65, 6.36, 0.24], "O33": [5.71, 0.81, 1.76], "O34": [0.77, 2.86, 8.81], "O35": [5.37, 4.53, 0.22], "O36": [4.52, 6.53, 6.08], "O37": [5.31, 8.5, 7.76], "O38": [2.96, -0.4, 8.24], "O39": [6.33, 2.83, 9.13], "O40": [6.06, 6.21, 9.04], "O41": [3.1, 2.01, 10.81], "O42": [4.62, 3.0, 5.43], "O43": [2.4, 5.02, 1.35], "O44": [8.42, 0.02, 10.83], "O45": [0.68, 5.55, 8.78], "O46": [0.11, 0.12, 7.93], "O47": [1.96, 4.44, 5.77], "O48": [3.23, 2.32, 8.07], "O49": [1.15, 3.18, 3.33], "O50": [1.83, 8.14, 1.21], "O51": [6.68, 4.62, 6.57], "O52": [9.13, 4.09, 7.77], "O53": [2.13, 7.05, 7.15], "O54": [10.56, 2.51, 5.88], "O55": [5.52, 8.52, 10.67], "O56": [10.68, 3.56, 0.59], "O57": [6.91, 1.3, 4.12], "O58": [7.58, 6.55, 1.63], "O59": [3.23, 7.63, 9.7], "O60": [6.18, 4.54, 3.26], "O61": [4.07, 2.88, 2.43], "O62": [1.91, 1.2, 2.07], "Sc63": [10.06, 7.41, 4.41], "Sc64": [0.09, 4.18, 4.66], "Sc65": [9.51, 1.89, 0.65], "Sc66": [7.46, 0.83, 9.07], "Sc67": [2.32, 8.95, 3.33], "Sc68": [8.28, 4.92, 2.87], "Sc69": [6.18, 2.53, 2.78], "Sc70": [9.14, 7.6, 0.65], "Sc71": [4.33, 9.62, 9.21], "Sc72": [4.37, 3.19, 9.66], "Sc73": [5.67, 10.42, 3.31], "Sc74": [9.24, 10.09, 2.96], "Sc75": [8.39, 1.95, 5.29], "Sc76": [3.9, 1.34, 6.37], "Sc77": [4.17, 6.64, 8.16], "Sc78": [3.02, 3.25, 4.24], "Sc79": [0.97, 10.42, 0.84], "Sc80": [5.35, 4.88, 5.12], "Sc81": [6.25, 6.8, 0.02], "Sc82": [10.0, 2.2, 7.77], "Sc83": [7.33, 7.86, 3.26], "Sc84": [7.17, 3.7, -0.13], "Sc85": [10.22, 4.27, 10.02], "Sc86": [0.98, 6.3, 1.9], "Sc87": [4.82, 8.74, 5.77], "Sc88": [7.22, 7.95, 8.52], "Sc89": [1.62, 9.13, 6.96], "Sc90": [6.76, 10.26, 0.19], "Sc91": [7.28, 4.61, 8.44], "Sc92": [1.68, 3.15, 1.28], "Sc93": [10.01, 9.87, 9.41], "Sc94": [1.87, 1.11, 9.23], "Sc95": [1.27, 7.26, 10.09], "Sc96": [8.44, 5.31, 6.04], "Sc97": [4.36, 5.07, 1.99], "Sc98": [3.74, 8.54, 0.66], "Sc99": [0.73, 1.2, 3.98], "Sc100": [2.01, 4.13, 7.79], "Sc101": [3.73, 1.02, 1.32], "Sc102": [9.27, 10.05, 6.22], "Sc103": [10.61, 6.81, 7.54], "Sc104": [2.6, 6.42, 5.29], "C105": [0.76, 10.02, 3.03]}}, "gap_in_hse06_ev": 5.51, "gap_in_r2scan_ev": 4.24, "levels": [{"charges": "+2/+1", "above_valence_edge_in_hse06_ev": 3.14, "below_conduction_edge_in_hse06_ev": 2.37, "above_valence_edge_in_r2scan_ev": 2.25}, {"charges": "+1/0", "above_valence_edge_in_hse06_ev": 3.43, "below_conduction_edge_in_hse06_ev": 2.08, "above_valence_edge_in_r2scan_ev": 2.68}, {"charges": "0/−1", "above_valence_edge_in_hse06_ev": 3.92, "below_conduction_edge_in_hse06_ev": 1.58, "above_valence_edge_in_r2scan_ev": 3.17}, {"charges": "−1/−2", "above_valence_edge_in_hse06_ev": 3.49, "below_conduction_edge_in_hse06_ev": 2.02, "above_valence_edge_in_r2scan_ev": 2.74}, {"charges": "0/−2", "above_valence_edge_in_hse06_ev": 3.71, "below_conduction_edge_in_hse06_ev": 1.8, "above_valence_edge_in_r2scan_ev": 2.95}], "vertical_levels": [{"from_charge": "+1", "to_charge": "+2", "above_valence_edge_in_hse06_ev": 1.67, "below_conduction_edge_in_hse06_ev": 3.84}, {"from_charge": "+1", "to_charge": "0", "above_valence_edge_in_hse06_ev": 4.57, "below_conduction_edge_in_hse06_ev": 0.94}, {"from_charge": "0", "to_charge": "+1", "above_valence_edge_in_hse06_ev": 2.21, "below_conduction_edge_in_hse06_ev": 3.3}, {"from_charge": "−1", "to_charge": "0", "above_valence_edge_in_hse06_ev": 1.74, "below_conduction_edge_in_hse06_ev": 3.77}, {"from_charge": "−1", "to_charge": "−2", "above_valence_edge_in_hse06_ev": 4.43, "below_conduction_edge_in_hse06_ev": 1.08}, {"from_charge": "−2", "to_charge": "−1", "above_valence_edge_in_hse06_ev": 2.55, "below_conduction_edge_in_hse06_ev": 2.96}], "u_by_charge_in_hse06_ev": {"+1": 0.29, "0": 0.5, "−1": -0.43}, "states_in_hse06": [{"charge": "+2", "unpaired_electrons": 0, "carriers": "on or beside the defect", "lowest_of_the_charges_tried_at_fermi_levels": "below 3.14 eV", "formation_energy_in_r2scan_ev": 3.1, "correction_included_in_hse06_ev": 0.31, "bonds_of_the_added_C": "O at 1.43, O at 1.48, Sc at 2.17, Sc at 2.31, Sc at 2.74 Å", "new_bonds_between_anions": ["O4–C105 at 1.48 Å", "O9–C105 at 1.43 Å"], "other_minima": [{"uncorrected_energy_over_this_in_hse06_ev": 0.21, "unpaired_electrons": 0}, {"uncorrected_energy_over_this_in_hse06_ev": 0.44, "unpaired_electrons": 2}], "unpaired_electrons_tried_in_either_method": [0, 2], "starts": {"HSE06": 3, "r²SCAN": 19}, "largest_force_ev_per_angstrom": 0.043, "relaxed_positions_of_atoms_that_moved_over_0.15_angstrom": {"O2": [7.47, 6.28, 4.5], "O4": [10.03, 8.88, 2.73], "O7": [10.5, 8.45, 6.2], "O8": [8.14, 9.25, 4.69], "O9": [10.42, -0.29, 4.76], "O14": [1.67, 7.08, 3.81], "O15": [2.62, 1.34, 4.86], "O17": [8.18, 1.22, 7.03], "O23": [2.86, 9.32, 5.4], "O25": [4.86, 6.91, 1.24], "O26": [3.82, 5.16, 3.9], "O27": [5.4, 8.5, 3.95], "O29": [10.16, 5.77, 3.13], "O31": [3.67, 4.71, 8.66], "O32": [10.6, 6.49, 0.35], "O35": [5.28, 4.31, 0.13], "O42": [5.35, 2.99, 4.77], "O47": [2.05, 4.31, 5.78], "O48": [3.18, 2.19, 7.93], "O49": [1.28, 3.31, 3.31], "O51": [6.72, 4.4, 6.49], "O54": [10.68, 2.32, 5.66], "O57": [7.19, 1.19, 4.05], "O58": [7.78, 6.8, 1.77], "O60": [6.2, 4.66, 2.87], "Sc63": [10.46, 7.54, 4.39], "Sc70": [9.26, 7.9, 0.85], "Sc72": [4.43, 3.07, 9.55], "Sc74": [8.68, 10.69, 3.14], "Sc75": [7.24, 2.48, 5.64], "Sc76": [3.45, 0.65, 6.5], "Sc78": [3.25, 3.19, 4.23], "Sc80": [5.63, 5.14, 4.84], "Sc81": [6.45, 6.87, 0.04], "Sc82": [9.99, 2.17, 7.52], "Sc83": [7.19, 7.96, 3.42], "Sc97": [4.38, 5.04, 1.83], "Sc99": [0.82, 1.27, 3.85], "Sc104": [2.69, 6.17, 5.32], "C105": [0.31, 9.59, 3.39]}}, {"charge": "+1", "unpaired_electrons": 1, "carriers": "on or beside the defect", "lowest_of_the_charges_tried_at_fermi_levels": "above 3.14 eV and below 3.43 eV", "formation_energy_in_r2scan_ev": 5.35, "correction_included_in_hse06_ev": 0.09, "bonds_of_the_added_C": "O at 1.35, Sc at 2.05, Sc at 2.29, Sc at 2.43 Å", "new_bonds_between_anions": ["O9–C105 at 1.35 Å"], "atoms_with_most_spin": [{"atom": "C105", "spin": 0.59}, {"atom": "O9", "spin": 0.12, "from_the_added_atom_angstrom": 1.3, "bonds": "C at 1.35, Sc at 2.11, Sc at 2.17, Sc at 2.28 Å"}], "unpaired_electrons_tried_in_either_method": [1, 3], "starts": {"HSE06": 1, "r²SCAN": 22}, "largest_force_ev_per_angstrom": 0.013, "relaxed_positions_of_atoms_that_moved_over_0.15_angstrom": {"O2": [7.51, 6.27, 4.47], "O4": [9.4, 8.38, 2.72], "O7": [10.45, 8.48, 6.2], "O8": [8.06, 9.35, 4.75], "O9": [10.38, -0.16, 4.9], "O10": [7.16, 9.65, 2.1], "O13": [5.22, 10.76, 5.43], "O14": [1.65, 7.14, 3.8], "O15": [2.69, 1.4, 4.94], "O23": [2.98, 9.29, 5.46], "O26": [3.84, 5.2, 3.91], "O27": [5.48, 8.48, 3.93], "O29": [10.22, 5.63, 3.11], "O42": [5.38, 2.98, 4.77], "O47": [2.09, 4.37, 5.77], "O48": [3.23, 2.21, 7.95], "O49": [1.35, 3.31, 3.33], "O50": [1.8, 8.24, 1.32], "O51": [6.74, 4.39, 6.47], "O53": [2.07, 7.12, 6.99], "O54": [10.75, 2.4, 5.7], "O57": [7.25, 1.17, 4.01], "O60": [6.21, 4.62, 2.89], "Sc63": [10.44, 7.65, 4.35], "Sc67": [2.42, 9.06, 3.46], "Sc70": [9.17, 7.74, 0.8], "Sc74": [8.73, 10.52, 3.11], "Sc75": [7.27, 2.45, 5.6], "Sc76": [3.53, 0.66, 6.53], "Sc78": [3.28, 3.22, 4.25], "Sc80": [5.67, 5.15, 4.83], "Sc82": [10.01, 2.18, 7.52], "Sc99": [0.9, 1.3, 3.94], "Sc102": [9.11, 10.06, 6.3], "Sc104": [2.71, 6.24, 5.3], "C105": [0.58, 9.88, 3.82]}}, {"charge": "0", "unpaired_electrons": 0, "carriers": "on or beside the defect", "lowest_of_the_charges_tried_at_fermi_levels": "above 3.43 eV and below 3.71 eV", "formation_energy_in_r2scan_ev": 8.03, "bonds_of_the_added_C": "O at 1.45, Sc at 2.04, Sc at 2.25, Sc at 2.39 Å", "new_bonds_between_anions": ["O9–C105 at 1.45 Å"], "unpaired_electrons_tried_in_either_method": [0, 2], "starts": {"HSE06": 1, "r²SCAN": 27}, "largest_force_ev_per_angstrom": 0.035, "relaxed_positions_of_atoms_that_moved_over_0.15_angstrom": {"O2": [7.53, 6.2, 4.43], "O4": [9.45, 8.15, 2.56], "O7": [10.51, 8.5, 6.29], "O9": [10.3, 0.05, 4.99], "O13": [5.28, 10.75, 5.49], "O14": [1.58, 7.22, 3.81], "O15": [2.74, 1.4, 4.97], "O23": [3.02, 9.29, 5.46], "O26": [3.85, 5.22, 3.9], "O42": [5.36, 3.0, 4.8], "O47": [2.13, 4.43, 5.76], "O48": [3.25, 2.22, 7.96], "O49": [1.38, 3.29, 3.36], "O51": [6.75, 4.4, 6.48], "O53": [2.15, 7.13, 7.01], "O54": [10.86, 2.49, 5.79], "O57": [7.17, 1.17, 4.05], "O60": [6.2, 4.58, 2.89], "Sc63": [10.33, 7.77, 4.4], "Sc67": [2.3, 9.15, 3.52], "Sc74": [9.07, 10.25, 3.04], "Sc75": [7.26, 2.41, 5.6], "Sc76": [3.59, 0.66, 6.56], "Sc78": [3.3, 3.24, 4.27], "Sc80": [5.68, 5.14, 4.83], "Sc82": [10.02, 2.19, 7.53], "Sc99": [0.93, 1.3, 4.02], "Sc104": [2.72, 6.29, 5.26], "C105": [0.44, 9.94, 3.82]}}, {"charge": "−1", "unpaired_electrons": 1, "carriers": "on or beside the defect", "formation_energy_in_r2scan_ev": 11.2, "correction_included_in_hse06_ev": 0.06, "bonds_of_the_added_C": "Sc at 2.06, Sc at 2.27, Sc at 2.29, Sc at 2.40, Sc at 2.49 Å", "atoms_with_most_spin": [{"atom": "C105", "spin": 0.72}], "unpaired_electrons_tried_in_either_method": [1], "starts": {"HSE06": 1, "r²SCAN": 18}, "largest_force_ev_per_angstrom": 0.009, "relaxed_positions_of_atoms_that_moved_over_0.15_angstrom": {"O2": [7.44, 6.19, 4.43], "O3": [10.33, 6.05, 5.68], "O4": [9.45, 8.11, 2.54], "O14": [1.55, 7.03, 3.72], "O60": [6.13, 4.45, 3.09], "Sc63": [10.37, 7.78, 4.34], "Sc67": [2.46, 8.86, 3.35], "Sc80": [5.53, 4.98, 5.01], "Sc96": [8.4, 5.45, 5.98], "C105": [0.6, 9.76, 3.3]}}, {"charge": "−2", "unpaired_electrons": 0, "lowest_of_the_charges_tried_at_fermi_levels": "above 3.71 eV", "formation_energy_in_r2scan_ev": 13.94, "correction_included_in_hse06_ev": 0.31, "bonds_of_the_added_C": "Sc at 2.00, Sc at 2.19, Sc at 2.25, Sc at 2.35, Sc at 2.35 Å", "unpaired_electrons_tried_in_either_method": [0], "starts": {"HSE06": 1, "r²SCAN": 11}, "largest_force_ev_per_angstrom": 0.008, "relaxed_positions_of_atoms_that_moved_over_0.15_angstrom": {"O2": [7.41, 6.2, 4.43], "O3": [10.33, 6.06, 5.66], "O4": [9.4, 8.1, 2.56], "O7": [10.69, 8.61, 6.23], "O9": [9.48, 0.59, 4.97], "O14": [1.55, 7.05, 3.7], "O51": [6.78, 4.49, 6.54], "O52": [9.22, 4.17, 7.87], "O60": [6.12, 4.45, 3.1], "Sc63": [10.42, 7.87, 4.32], "Sc75": [8.27, 2.08, 5.34], "Sc79": [0.87, 10.35, 1.02], "Sc80": [5.53, 4.97, 5.02], "Sc96": [8.4, 5.49, 5.95], "C105": [0.61, 9.82, 3.29]}}]}